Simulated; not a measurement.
{"formula": "C12H16Cl4N2O6Pd", "space_group": "P-1", "property": "relaxed structure and formation energy", "method": {"name": "r²SCAN+rVV10", "program": "dft", "known_error": "On molecular and organic crystals with hydrogen in our tests, none with a Hubbard U, it put 14 formation energies 0.1 eV per atom below their measured enthalpies, and made volumes 5% too small, on average. Its competing phases and elements may have used any of our builds. Put on one zero, their energies agreed within 0.13 meV per atom in nine of ten, but about one magnetic run in fifty ended in another state."}, "notes": ["The hull is built from a list of measured and predicted phases of these elements, in the same method. Most of those were relaxed by a learned potential and then loosely by DFT, which in a few left the potential's cell as it was.", "In our tests the cohesive energies of 22 transition metals missed by 0.4 eV per atom on average, and a compound carries its elements' errors in proportion.", "The formation energy leaves out zero-point energy, which matters with so much hydrogen, and in our tests those of compounds rich in N–H bonds lay 0.06 to 0.19 eV per atom below their measured enthalpies.", "The cohesive energy is relative to free atoms, and not to free molecules.", "An organic compound can lie far above the hull and still keep, since its bonds change only over high barriers.", "The groups are judged by their atoms' distances, and leave out bonds to metals.", "A label such as H1 counts that element's sites, in the structure's order.", "The formation energy is relative to N₂ molecules, H₂ molecules, fcc Pd (ferromagnetic in r²SCAN+rVV10, unlike the real metal; the moments lower that metal by about 10 meV per Pd atom), graphite, O₂ molecules and Cl₂ molecules.", "Our list of phases has no other structure of this formula, so none was compared."], "caution": "Some of these results are doubtful; see the notes after them.", "values": {"formation_energy_eV_per_atom": -0.528, "energy_above_hull_meV_per_atom": 150, "cohesive_energy_eV_per_atom": 4.58, "band_gap_eV": 1.93, "gap_is_direct": false, "least_direct_gap_eV": 1.96, "density_g_per_cm3": 2.01, "volume_Å3_per_atom": 10.73, "magnetic_order": "none", "covalent_groups_of_non_metals_per_formula_unit": {"C6H6NO2": 2, "H2O": 2}, "dimensions_of_bonding": 0, "is_polar": false, "nearest_neighbours_Å": {"H–O": 0.97, "N–H": 1.03, "H–C": 1.08, "C–O": 1.22, "C–C": 1.38, "H–Cl": 2.24, "Pd–Cl": 2.32}, "neighbours": {"N": "1 H at 1.03 Å and 2 C at 1.34 Å (C–N–C 123°)", "H1, H2, H5 and H8": "1 C at 1.08 Å", "H3": "1 O at 0.97 Å, facing 1 Cl at 2.31 Å (O–H···Cl 142°)", "H4 and H6": "1 O at 0.98 to 1.02 Å, facing 1 O at 1.52 to 1.70 Å (O–H···O 166 to 167°)", "H7": "1 N at 1.03 Å, facing 1 Cl at 2.24 Å (N–H···Cl 146°)", "Pd": "4 Cl at 2.32 Å [PdCl₄ square]", "C1": "3 C (2 at 1.39 and 1 at 1.49 Å)", "C2": "2 O at 1.22 and 1.31 Å (125° apart) and 1 C at 1.49 Å", "C3 and C4": "1 H at 1.08 Å and 2 C at 1.38 to 1.39 Å (C–C–C 119°)", "C5 and C6": "1 H at 1.08 Å, 1 N at 1.34 Å and 1 C at 1.38 Å (N–C–C 120°)", "O1": "1 C at 1.22 Å", "O2": "1 H at 1.02 Å and 1 C at 1.31 Å", "O3": "2 H at 0.97 and 0.98 Å (107° apart)", "Cl1 and Cl2": "1 H at 2.24 to 2.31 Å (bonded to another atom) and 1 Pd at 2.32 Å"}, "lowest_mixture_of_other_formulas": [{"formula": "(H3O)Cl·2H2O", "space_group": "Cc", "share_of_atoms": 0.307, "formation_energy_eV_per_atom": -1.036, "structure_is_from": "the Materials Project"}, {"formula": "C", "share_of_atoms": 0.261}, {"formula": "NH4Cl", "space_group": "P-43m", "share_of_atoms": 0.167, "formation_energy_eV_per_atom": -0.706, "structure_is_from": "the Materials Project"}, {"formula": "(NH4)2PdCl4", "space_group": "P422", "share_of_atoms": 0.157, "formation_energy_eV_per_atom": -0.715, "structure_is_from": "our own calculations"}, {"formula": "CO2", "space_group": "Pa-3", "share_of_atoms": 0.094, "formation_energy_eV_per_atom": -1.384, "structure_is_from": "the Materials Project"}, {"formula": "Pd", "share_of_atoms": 0.014}], "energy_above_that_mixture_meV_per_atom": 150}, "measured": ["Measured at 173 K: a = 6.994 Å, b = 8.505 Å, c = 8.925 Å, α = 85.75°, β = 73.06° and γ = 66.14° (Adams et al., Crystal Growth & Design, 2006; COD 4504612). The relaxed volume is 5.1% smaller. In the measured cell, the relaxed fractional coordinates put every atom but H within 0.11 Å of its measured place, and every H within 0.28 Å. A measured place of H is often rough, above all where it was found with X-rays, which hardly see H and put it too near the atom that it is bonded to.", "Measured: volume 11.31 Å³/atom (173 K, diffraction)."], "structure": {"cell": {"a": 6.945, "b": 8.378, "c": 8.64, "alpha": 85.4, "beta": 71.99, "gamma": 67.14}, "sites": [["N", "2i", 0.4534, 0.1721, 0.7878], ["H", "2i", 0.0432, 0.5503, 0.7945], ["H", "2i", 0.1753, 0.0462, 0.6041], ["H", "2i", 0.3181, 0.7248, 0.712], ["H", "2i", 0.3456, 0.6875, 0.5298], ["H", "2i", 0.383, 0.4136, 0.8831], ["H", "2i", 0.3525, 0.4085, 0.3757], ["H", "2i", 0.4076, 0.8812, 0.1752], ["H", "2i", 0.4849, 0.0689, 0.3025], ["Pd", "1a", 0, 0, 0], ["C", "2i", 0.0888, 0.3068, 0.6903], ["C", "2i", 0.1138, 0.6227, 0.3616], ["C", "2i", 0.1439, 0.4133, 0.7698], ["C", "2i", 0.2191, 0.1308, 0.6627], ["C", "2i", 0.3292, 0.3414, 0.819], ["C", "2i", 0.4046, 0.0658, 0.713], ["O", "2i", 0.1781, 0.7186, 0.4124], ["O", "2i", 0.2089, 0.4535, 0.3466], ["O", "2i", 0.4235, 0.698, 0.6036], ["Cl", "2i", 0.1177, 0.1211, 0.1663], ["Cl", "2i", 0.2948, 0.7389, 0.9832]], "relaxed_in": "r²SCAN+rVV10", "before_relaxation": {"source": "a measured one from the Crystallography Open Database", "space_group": "P-1", "cell": {"a": 6.994, "b": 8.505, "c": 8.925, "alpha": 85.75, "beta": 73.06, "gamma": 66.14}, "sites": [["N", "2i", 0.4482, 0.1798, 0.7976], ["H", "2i", 0.0456, 0.532, 0.7935], ["H", "2i", 0.1954, 0.0632, 0.6138], ["H", "2i", 0.327, 0.725, 0.688], ["H", "2i", 0.349, 0.704, 0.547], ["H", "2i", 0.3506, 0.4157, 0.8836], ["H", "2i", 0.371, 0.387, 0.386], ["H", "2i", 0.449, 0.86, 0.169], ["H", "2i", 0.4973, 0.0422, 0.2973], ["Pd", "1a", 0, 0, 0], ["C", "2i", 0.0896, 0.3087, 0.6945], ["C", "2i", 0.1134, 0.6214, 0.3601], ["C", "2i", 0.1361, 0.4156, 0.7752], ["C", "2i", 0.2261, 0.1358, 0.6672], ["C", "2i", 0.3181, 0.3466, 0.8275], ["C", "2i", 0.4083, 0.0734, 0.7204], ["O", "2i", 0.1717, 0.7187, 0.4095], ["O", "2i", 0.2123, 0.4548, 0.3462], ["O", "2i", 0.409, 0.7015, 0.6066], ["Cl", "2i", 0.1169, 0.1186, 0.1612], ["Cl", "2i", 0.2966, 0.7415, 0.9824]]}}, "notes_on_the_results": {"notes": ["DFT reaches this structure both by itself and after a learned potential has taken the relaxation's first steps. No distortion of lower symmetry was looked for, except any that an order of spins or orbitals brings, so the crystal may be unstable against one.", "Its volume ends 5% smaller than in the measured structure from which it began. The calculation leaves out thermal and zero-point expansion.", "The strongest bonds, judged by their lengths, form separate C₆H₆O₂N, PdCl₄ and H₂O groups, and the shortest contact between those is H–O at 1.52 Å. Between atoms other than H it is O–O at 2.53 Å.", "No moments survive from a start with parallel spins.", "The band gap is indirect, from the zone-boundary point k = (0.5, 0, 0) to the zone-boundary point k = (0, 0.5, −0.5). The least direct gap lies at the zone-boundary point k = (0, 0.5, −0.5). Here k is in the reciprocal axes of the conventional cell.", "In our tests on crystals of molecules, so narrow a gap in r²SCAN+rVV10 was typically 25 to 40% narrower than HSE06's."]}, "run_times": {"relaxation_and_ground_state": ["The learned potential PET-MAD, first guess at the structure, which DFT may not use (41 atoms): 20 s on 4 vCPUs (Intel Xeon).", "r²SCAN+rVV10 single point, 2 runs (41 atoms, 24 k-points, spin-polarised): 9 to 12 s each on 16 vCPUs (AMD EPYC).", "r²SCAN+rVV10 relaxation, 4 runs (41 atoms): from 16 s (18 k-points, 10 steps) to 31 s (24 k-points, 12 steps) on 16 vCPUs (AMD EPYC), summing to 84 s.", "r²SCAN+rVV10 single point with band energies, 3 runs (41 atoms, 24 k-points): from 12 s (bands at 30 k-points) to 29 s (bands at 60 k-points) on 16 vCPUs, summing to 62 s.", "Together these used 46 vCPU-minutes."]}}